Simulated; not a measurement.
{"formula": "Rb3Bi2SbTe6", "space_group": "C2/m", "property": "spin–orbit splittings at the band edges", "method": {"name": "r²SCAN with spin–orbit coupling", "program": "dft", "known_error": "In our tests on 11 semiconductors with no atom heavier than tellurium, r²SCAN's split-off energies were typically 5% under the measured ones (in Carrier and Wei, arXiv:cond-mat/0403409), while its gaps are usually too narrow, and its spin splittings have had only one test against measurement (Sakano et al., arXiv:1205.3005)."}, "notes": ["The bands, and so the gap, were made self-consistent with spin–orbit coupling, with no atom moved.", "The crystal has an inversion, which with time reversal keeps every level twofold, so no band's spins are split.", "Coordinates of k are in the reciprocal axes of the conventional cell.", "The remaining notes are on the crystal's structure and ground state.", "The ground state's two gaps alone don't show whether spin–orbit coupling has inverted the bands.", "Without spin–orbit coupling, the gap in r²SCAN+rVV10 of a compound of Pb, Bi or Po can be far wider than the real one, as it is in PbTe and Bi₂Te₃.", "With spin–orbit coupling a gap in r²SCAN+rVV10 is usually too narrow, unless the bands are inverted, so it needn't be nearer the real one than the gap without."], "caution": "Some of these results are doubtful; see the notes after them.", "values": {"r²SCAN_gap_without_the_coupling_eV": 1.17, "r²SCAN_gap_with_the_coupling_eV": 0.66, "valence_top_at": "near k = (0.34, 0.01, 0.1)", "conduction_bottom_at": "zone-boundary point k = (0, 0, 0.5)", "valence_spin_splitting_meV": 0, "valence_spin_splitting_coefficient_α_eV_Å": 0, "conduction_spin_splitting_meV": 0, "conduction_spin_splitting_coefficient_α_eV_Å": 0}, "structure": {"cell": {"a": 7.844, "b": 13.586, "c": 8.902, "beta": 107.08}, "sites": [["Rb", "2a", 0, 0, 0], ["Rb", "4g", 0, 0.3314, 0], ["Bi", "4h", 0, 0.1664, 0.5], ["Sb", "2d", 0, 0.5, 0.5], ["Te", "4i", 0.2407, 0, 0.7046], ["Te", "8j", 0.2317, 0.3361, 0.7037]], "relaxed_in": "r²SCAN+rVV10", "starting_structure": "a calculated one from the Alexandria database"}, "ground_state": {"method": "r²SCAN+rVV10", "program": "dft", "energy_above_hull_meV_per_atom": 1, "magnetic_order": "none"}, "notes_on_the_results": {"notes": ["In so narrow a gap the coupling may have inverted the bands, which this calculation doesn't check.", "Without the coupling, the conduction edge at the zone-boundary point k = (0, 0, 0.5) has three levels within 813 meV. With it, the second pair of levels there lies 1.15 eV higher than the first, and the third 1.65 eV higher. The closest fit to one threefold level has a split-off energy of 1.21 eV. That doesn't count as a value, since levels so far apart may be unrelated, and fit by chance.", "Without the coupling, the valence edge isn't a threefold level that lies clear of the other bands, so it gets no split-off energy."]}, "run_times": {"this_property": ["r²SCAN single point, 2 runs (12 atoms): 21 s (3×3×3 k-mesh) and 49 s (100 k-points) on 4 vCPUs (Intel Xeon).", "r²SCAN single point with band energies, 2 runs (12 atoms, 3×3×3 k-mesh): 6 s (bands at 65 k-points) and 11 s (bands at 34 k-points) on 16 vCPUs.", "r²SCAN+SOC single point with band energies (12 atoms, 3×3×3 k-mesh, with a search for the band edges over many further k-points): 51 s on 16 vCPUs (Intel Xeon).", "Together these used 23 vCPU-minutes."]}}